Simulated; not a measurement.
{"formula": "Nb2NiCu", "space_group": "P4/mmm", "property": "plasma frequency and Fermi velocity", "method": {"name": "r²SCAN", "program": "The DFT code and BoltzTraP2 26.3.1", "known_error": "In our tests on 28 metals, its plasma frequencies missed the measured ones by 13% in the median and were mostly too high, most of all in the magnets Fe and FeSn, at 1.7 and 2.6 times the measured."}, "notes": ["BoltzTraP2 interpolated the bands from 2028 irreducible k-points. The sums over the Fermi surface are at 300 K, without spin–orbit coupling. The plasma frequency is Drude's, unscreened. All electrons are taken to have one mean free path λ, which isn't calculated. Correlations that make electrons heavier are left out."], "values": {"plasma_frequency_eV": 6.63, "rms_fermi_velocity_1e5_m_per_s": 5.65, "resistivity_times_mean_free_path_1e-16_ohm_m2": 6.78, "lowest_plasma_frequency_eV": 5.4, "highest_plasma_frequency_eV": 7.16, "resistivity_times_mean_free_path_along_best_axis_1e-16_ohm_m2": 5.68, "resistivity_times_mean_free_path_along_worst_axis_1e-16_ohm_m2": 11.0}, "structure": {"cell": {"a": 3.854, "c": 3.873}, "sites": [["Nb", "2e", 0, 0.5, 0.5], ["Ni", "1a", 0, 0, 0], ["Cu", "1c", 0.5, 0.5, 0]], "relaxed_in": "r²SCAN", "starting_structure": "a calculated one from the Alexandria database"}, "ground_state": {"method": "r²SCAN", "program": "dft", "energy_above_hull_meV_per_atom": 108, "magnetic_order": "none"}, "notes_on_the_results": {"notes": ["The plasma frequency is 7.16 eV in the ab plane and 5.40 along c, with a root mean square of 6.63. On their own k-mesh, these sums have 0.76 states per eV and atom at the Fermi level.", "The resistivity times λ is 5.68 × 10⁻¹⁶ Ω m² in the ab plane and 11.0 along c, with a harmonic mean of 6.78."]}, "run_times": {"this_property": ["r²SCAN single point with band energies, 6 runs (4 atoms, 686 k-points): from 8 s (bands at 128 k-points) to 14 s (bands at 765 k-points) on 4 vCPUs, summing to 66 s.", "r²SCAN single point with band energies (4 atoms, 686 k-points, bands at 2,028 k-points): 9 s on 16 vCPUs (AMD EPYC).", "BoltzTraP2, band interpolation and Boltzmann transport, 4 runs (4 atoms, 6 bands): from 12 s (128 irreducible k-points) to 40 s (2,028 irreducible k-points) on 4 vCPUs (Intel Xeon), summing to 86 s.", "Together these used 13 vCPU-minutes."]}}